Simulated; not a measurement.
{"formula": "Na2IrTeO6", "space_group": "R3", "property": "Bader charges", "method": {"name": "r²SCAN, with Bader's analysis of the density", "program": "our DFT code", "known_error": "In our tests on over 100 crystals, our DFT code's and VASP's mean charges of an element differed by 0.01 e in the median, and by about 0.3 e at most, in perchlorates, where our DFT code's match a calculation with all the electrons."}, "notes": ["Sites are numbered by element in the order of the structure's list, and are given only where an element's atoms differ by 0.05 e or more.", "A range is over the atoms of one site, which the magnetic order or its distortion makes unlike.", "A Bader charge is not an oxidation state: in a salt it's usually smaller, and in an alloy it also counts how the atoms share the space.", "Our own script averages the atoms' charges, and gives any maximum of the density on a bond between two like atoms of a non-metal or metalloid to those atoms.", "The values leave out spin–orbit coupling.", "The remaining notes are on the crystal's structure and ground state.", "The magnetic orders were compared without spin–orbit coupling, which is strong on Ir, and can change which is lowest.", "r²SCAN can choose the wrong magnetic order, or give one to a crystal that really has none."], "caution": "The crystal's structure or ground state is in some doubt; see the notes after the results.", "values": {"mean_charges_e": {"Na": 0.89, "Ir": 1.8, "Te": 3.26, "O": -1.14}, "charges_of_unlike_sites_e": {"O1": {"from": -1.17, "to": -1.1}, "O2": {"from": -1.17, "to": -1.09}}, "mean_basin_volumes_Å3": {"Na": 8.3, "Ir": 12.6, "Te": 9.2, "O": 14.7}}, "structure": {"cell": {"a": 5.28, "c": 15.754}, "sites": [["Na", "3a", 0, 0, 0], ["Na", "3a", 0, 0, 0.2809], ["Ir", "3a", 0, 0, 0.4754], ["Te", "3a", 0, 0, 0.8018], ["O", "9b", 0.0004, 0.3777, 0.0693], ["O", "9b", 0.0509, 0.7029, 0.5414]], "relaxed_in": "r²SCAN", "starting_structure": "a calculated one, made by putting other elements into a structure from the Materials Project or the Crystallography Open Database and relaxing it with the learned potential PET-OMat"}, "ground_state": {"method": "r²SCAN", "program": "our DFT code", "energy_above_hull_meV_per_atom": 23, "magnetic_order": "ferromagnetic", "kind_of_order_is_decided_in_this_method": false}, "notes_on_the_results": {"notes": ["The remaining notes are on the crystal's structure and ground state.", "The magnetic order is undecided, since an order that lay near or below parallel spins in rougher runs has no final run on this structure.", "A distortion to a lower symmetry strains the crystal by up to 0.6% and shifts atoms by up to 0.06 Å, which is averaged out in the structure that is given.", "Without a U, the gap in r²SCAN of a compound with moments on an open d shell can be several times too narrow."]}, "run_times": {"this_property": ["Our DFT code, r²SCAN single point with Bader charges (40 atoms, 72 k-points, spin-polarised): 4.0 min on 16 vCPUs (Intel Xeon)."]}}